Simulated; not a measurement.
{"formula": "Ba2Pd4Sn3As", "space_group": "P-4m2", "property": "relaxed structure and formation energy", "method": {"name": "r²SCAN", "program": "dft", "known_error": "On alloys and other crystals with few anions or none in our tests, it missed measured formation enthalpies by 0.05 eV per atom and volumes by 1.5% on average. Its competing phases and elements may have used any of our builds. Put on one zero, their energies agreed within 0.13 meV per atom in nine of ten, but about one magnetic run in fifty ended in another state."}, "notes": ["A learned potential took the relaxation's first steps, and DFT finished it. No distortion of lower symmetry was looked for, except any that an order of spins or orbitals brings, so the crystal may be unstable against one.", "The values with spin–orbit coupling rest on a further run, with no atom moved. All the others leave it out.", "The hull is built from a list of measured and predicted phases of these elements, in the same method. Most of those were relaxed by a learned potential and then loosely by DFT, which in a few left the potential's cell as it was.", "In our tests the cohesive energies of 22 transition metals missed by 0.4 eV per atom on average, and a compound carries its elements' errors in proportion.", "The states at the Fermi level are averaged over about 0.1 eV.", "A label such as Pd1 counts that element's sites, in the structure's order.", "Our list of phases has no other structure of this formula, so none was compared.", "r²SCAN puts grey tin, the reference for Sn, about 0.1 eV per atom too far below white tin, the metal (against the real difference in Mehl et al., arXiv:2010.07168). So a metal's formation energy can be about 0.1 eV too high for each Sn atom, as our fit to measured intermetallics also finds, with a wide scatter. That changes its energy above the hull only where elemental Sn is a competing phase."], "structure": {"cell": {"a": 4.775, "c": 10.471}, "sites": [["Ba", "2g", 0, 0.5, 0.2564], ["Pd", "1a", 0, 0, 0], ["Pd", "1b", 0.5, 0.5, 0], ["Pd", "2g", 0, 0.5, 0.6184], ["Sn", "1c", 0.5, 0.5, 0.5], ["Sn", "2g", 0, 0.5, 0.8827], ["As", "1d", 0, 0, 0.5]], "relaxed_in": "r²SCAN", "before_relaxation": {"source": "a calculated one from the Alexandria database", "space_group": "P-4m2", "cell": {"a": 4.771, "c": 10.723}, "sites": [["Ba", "2g", 0, 0.5, 0.2551], ["Pd", "1a", 0, 0, 0], ["Pd", "1b", 0.5, 0.5, 0], ["Pd", "2g", 0, 0.5, 0.6213], ["Sn", "1c", 0.5, 0.5, 0.5], ["Sn", "2g", 0, 0.5, 0.8805], ["As", "1d", 0, 0, 0.5]]}}, "values": {"formation_energy_eV_per_atom": -0.749, "energy_above_hull_meV_per_atom": 48, "cohesive_energy_eV_per_atom": 4.06, "band_gap_eV": 0.0, "states_at_fermi_level_per_eV_per_atom": 0.49, "unenhanced_sommerfeld_coefficient_mJ_per_K2_per_mol_of_atoms": 1.15, "density_g_per_cm3": 7.87, "volume_Å3_per_atom": 23.87, "magnetic_order": "none", "formation_energy_with_spin_orbit_eV_per_atom": -0.746, "band_gap_with_spin_orbit_eV": 0.0, "states_at_fermi_level_with_spin_orbit_per_eV_per_atom": 0.49, "dimensions_of_bonding": 3, "is_polar": false, "nearest_neighbours_Å": {"Pd–Sn": 2.68, "Pd–As": 2.69, "Ba–Sn": 3.49}, "neighbours": {"Ba": "6 Sn (2 at 3.49 and 4 at 3.68 Å), 2 As at 3.49 Å and 9 Pd (4 at 3.59, 4 at 3.62 and 1 at 3.79 Å) [1 more Sn at 3.91 Å]", "Pd1 and Pd2": "4 Sn at 2.68 Å, 4 Pd at 3.38 Å and 4 Ba at 3.59 Å", "Pd3": "3 Sn (2 at 2.69 and 1 at 2.77 Å), 2 As at 2.69 Å and 5 Ba (4 at 3.62 and 1 at 3.79 Å)", "Sn1": "4 Pd at 2.69 Å and 4 Ba at 3.49 Å", "Sn2": "5 Pd (4 at 2.68 and 1 at 2.77 Å) and 4 Ba at 3.68 Å [1 more Ba at 3.91 Å]", "As": "4 Pd at 2.69 Å and 4 Ba at 3.49 Å"}, "lowest_mixture_of_other_formulas": [{"formula": "BaPd2Sn2", "space_group": "P2_1/m", "share_of_atoms": 0.5, "formation_energy_eV_per_atom": -0.752, "structure_is_from": "OQMD"}, {"formula": "BaPdAs", "space_group": "P-6m2", "share_of_atoms": 0.3, "formation_energy_eV_per_atom": -1.069, "structure_is_from": "the Materials Project"}, {"formula": "PdSn", "space_group": "Pnma", "share_of_atoms": 0.2, "formation_energy_eV_per_atom": -0.503, "structure_is_from": "the Materials Project"}], "energy_above_that_mixture_meV_per_atom": 48}, "notes_on_the_results": {"notes": ["The formation energy is relative to bcc Ba, fcc Pd (ferromagnetic in r²SCAN, unlike the real metal; the moments lower that metal by about 10 meV per Pd atom), grey Sn and black As (not its usual form).", "No lower state came from starting with parallel or opposed spins."]}, "run_times": {"relaxation_and_ground_state": ["The learned potential PET-MAD, first guess at the structure, which DFT may not use (10 atoms): 14 s on 4 vCPUs (AMD EPYC).", "r²SCAN single point, 10 runs: from 10 s (10 atoms, 128 k-points, light settings) to 36 s (20 atoms, 64 k-points, spin-polarised, light settings) on 4 vCPUs (AMD EPYC), summing to 3.7 min.", "r²SCAN single point (20 atoms, 64 k-points, spin-polarised, light settings): 19 s on 16 vCPUs (AMD EPYC).", "r²SCAN relaxation (10 atoms, 192 k-points, 5 steps): 13 s on 16 vCPUs (AMD EPYC).", "r²SCAN single point with band energies (10 atoms, 192 k-points, bands at 121 k-points): 16 s on 16 vCPUs (AMD EPYC).", "r²SCAN single point with density of states (10 atoms, 72 k-points, 576-point k-mesh for the density of states): 28 s on 4 vCPUs (AMD EPYC).", "r²SCAN+SOC single point with density of states (10 atoms, 72 k-points, 576-point k-mesh for the density of states): 35 s on 16 vCPUs (AMD EPYC).", "Together these used 40 vCPU-minutes."]}}